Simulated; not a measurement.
{"formula": "C9H7N3O", "space_group": "C2/c", "property": "refractive index and optical absorption", "method": {"name": "r²SCAN+rVV10 by independent particles, moved to HSE06's gap, without excitons, local fields, phonons or spin–orbit coupling", "program": "dft", "known_error": "In our tests on three crystals of molecules or rare-gas atoms the refractive index was 6 to 9% too high, partly because their relaxed cells are denser than the measured ones."}, "notes": ["Local fields, which are strong in a molecule or a molecular ion, would lower the index most along its bonds, and can halve the birefringence, though they hardly changed a carbonate's.", "The onsets rest on HSE06's gap, which is too narrow in such crystals, and leave out excitons, which lower a real edge and so take back much of that error, or reverse it. In our two tests, that gap lay 0.3 and 0.4 eV above the measured edge of absorption.", "Coordinates of k are in the reciprocal axes of the conventional cell.", "The remaining notes are on the crystal's structure and ground state.", "In a crystal of molecules, the gap in r²SCAN+rVV10 was typically 35 to 45% narrower than by G₀W₀ in our tests."], "structure": {"cell": {"a": 20.515, "b": 6.821, "c": 12.095, "beta": 116.53}, "sites": [["C", "8f", 0.0818, 0.1162, 0.2051], ["C", "8f", 0.1027, 0.1541, 0.1124], ["C", "8f", 0.1068, 0.3919, 0.7851], ["C", "8f", 0.1377, 0.3557, 0.5918], ["C", "8f", 0.1344, 0.0791, 0.3252], ["C", "8f", 0.1758, 0.155, 0.1393], ["C", "8f", 0.1939, 0.3793, 0.7147], ["C", "8f", 0.2079, 0.081, 0.3532], ["C", "8f", 0.2291, 0.1186, 0.26], ["H", "8f", 0.0008, 0.3919, 0.6453], ["H", "8f", 0.0244, 0.117, 0.1827], ["H", "8f", 0.062, 0.1859, 0.0195], ["H", "8f", 0.1182, 0.0453, 0.3969], ["H", "8f", 0.1488, 0.3379, 0.5132], ["H", "8f", 0.1924, 0.1882, 0.0679], ["H", "8f", 0.2479, 0.0464, 0.4467], ["O", "8f", 0.0874, 0.3941, 0.8684], ["N", "8f", 0.0551, 0.3835, 0.6634], ["N", "8f", 0.0691, 0.361, 0.5674], ["N", "8f", 0.1782, 0.6021, 0.3085]], "relaxed_in": "r²SCAN+rVV10", "starting_structure": "a measured one from the Crystallography Open Database"}, "values": {"refractive_index_at_long_wavelengths": 1.86, "electronic_permittivity": 3.45, "refractive_index_at_589_nm": 1.93, "refractive_index_at_589_nm_by_polarisation": {"along b": 1.54, "perpendicular to the ab plane": 1.95, "along a": 2.24}, "birefringence_at_long_wavelengths": 0.592, "birefringence_at_589_nm": 0.7, "abbe_number": 14, "onset_of_direct_absorption_at_1_per_μm_eV": 3.65, "onset_above_band_gap_eV": 0.06, "onset_of_direct_absorption_at_10_per_μm_eV": 3.77, "direct_absorption_at_589_nm_per_μm": 0, "efficiency_of_an_ideal_solar_cell_0.5_μm_thick_by_direct_absorption_percent": 0.7}, "ground_state": {"method": "r²SCAN+rVV10", "program": "dft", "energy_above_hull_meV_per_atom": 250, "magnetic_order": "none"}, "notes_on_the_results": {"notes": ["Every transition is moved up by 0.88 eV, which makes the least direct gap 3.59 eV, as in HSE06. That is also its band gap.", "The transition across r²SCAN+rVV10's least direct gap, at the zone-boundary point k = (1, 0, 0), is forbidden or nearly so: its Kane energy 2|p|²/m is under 0.01 eV. The first transition at that point whose mean Kane energy is 1 eV or more lies 0.49 eV higher.", "Some polarisation reaches 1 per μm at 3.63 eV, and at 3.94 eV all of them do, a spread of 0.31 eV. The first polarisation lies at 48° from a and the last at 4° from c, 72° apart.", "Up to 11 eV, the mean ε₂, smoothed by 0.1 eV, has 5 peaks, of which the lowest in energy and the most prominent are 6.9 at 4.3 eV, 5.0 at 6.0 eV, 4.7 at 6.4 eV and 1.1 at 9.0 eV."]}, "run_times": {"this_property": ["HSE06 single point with band energies (80 atoms, 16 k-points, bands at 5 k-points): 55 s on 32 vCPUs (Intel Xeon).", "r²SCAN+rVV10 single point with independent-particle optics (80 atoms, 24 k-points, 12-point k-mesh for the optics, 315 bands, k·p interpolation between the k-points): 51 s on 16 vCPUs (Intel Xeon).", "r²SCAN+rVV10 single point with independent-particle optics (80 atoms, 24 k-points, 1 k-point for the optics, 110 empty bands): 65 s on 16 vCPUs (Intel Xeon).", "Together these used 60 vCPU-minutes."]}}